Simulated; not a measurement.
{"formula": "K2MgPd2O6", "space_group": "C2/m", "property": "band gap", "method": {"name": "HSE06, without phonons or spin–orbit coupling, but for the values that name the coupling", "program": "dft", "known_error": "We have no test on such crystals, and in our tests on nine compounds of Pd, Pt or Ir without moments, none an oxide, fluoride or chloride, HSE06 missed the measured gap by 0.3 eV on average, either way."}, "notes": ["If this gap lies between the filled and the empty d levels of Pd, excitations within that shell can absorb light far below it.", "HSE06's band edges were sought on its k-mesh, at points where the ground state's bands lie at or near their edges, and where its own levels pointed to a narrower gap. So a place that symmetry doesn't fix is usually taken from those bands, and is only rough.", "Coordinates of k are in the reciprocal axes of the conventional cell."], "values": {"band_gap_eV": 3.24, "gap_type": "indirect", "valence_top_at": "zone-boundary point k = (0, 1, 0)", "conduction_bottom_at": "near k = (0.65, 0, −0.38)", "least_direct_gap_eV": 3.45, "least_direct_gap_at": "near k = (0.1, 0.99, 0.09)", "band_gap_with_spin_orbit_eV": 3.24}, "structure": {"cell": {"a": 5.273, "b": 9.204, "c": 6.347, "beta": 105.85}, "sites": [["K", "4g", 0, 0.1651, 0], ["Mg", "2c", 0, 0, 0.5], ["Pd", "4h", 0, 0.334, 0.5], ["O", "4i", 0.2858, 0, 0.3299], ["O", "8j", 0.2253, 0.1716, 0.6689]], "relaxed_in": "r²SCAN", "starting_structure": "a guess, made by putting other elements into another crystal's structure, and relaxing or resizing it with learned potentials"}, "ground_state": {"method": "r²SCAN", "program": "dft", "energy_above_hull_meV_per_atom": 0, "band_gap_eV": 1.93, "magnetic_order": "none"}, "notes_on_the_results": {"notes": ["Spin–orbit coupling doesn't change the gap in r²SCAN on this structure, and so is taken not to change HSE06's."]}, "run_times": {"this_property": ["HSE06 single point with band energies (11 atoms, 80 k-points, bands at 8 k-points): 16 s on 16 vCPUs (AMD EPYC).", "r²SCAN+SOC single point with band energies (11 atoms, 80 k-points, with a search for the band edges over many further k-points): 12 s on 16 vCPUs (AMD EPYC).", "Together these used 7.5 vCPU-minutes.", "Of these, the runs added for a study of the band edges with spin–orbit coupling (methods run: r²SCAN+SOC) used 3.2 vCPU-minutes.", "A calculation may also rest on runs that weren't added for it."]}}